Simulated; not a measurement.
{"series": "Gd on Si's site in different crystals, at a charge of −1, as a scatterer of heat", "what_changes": "the host, in order of its own conductivity", "about": "These values are gathered from the members' own records, and the series may have further members that aren't given here. A pair of members is compared in the methods that have both. The methods disagree on it if two put it in opposite orders, each by more than any stated margin, and it's otherwise too close to tell if one is within that margin. Signs are counted likewise. A percentage is null where the mean size is within the margin. Agreement between methods doesn't show that they're right.", "quantities": [{"quantity": "the thermal resistivity that 1e20 defects per cm³ add at 300 K, in m K/kW", "methods_and_checks": ["Each value is from VASP's force constants in that method, our T-matrix for one defect, and phono3py's Boltzmann equation, with our own sum over the three lowest branches. HSE06 and PBEsol take part of their force constants from r²SCAN, so the three aren't independent. Scattering by free carriers is left out, and for dopants that give them the measured added resistivity is typically four times r²SCAN's. For other impurities r²SCAN's is typically off by a factor of 1.6, either way. Both missed our pass mark of 1.5. Defects nearly always lower the conductivity, so the tally of signs says little here."], "members": [{"member": "4H-SiC", "note": "It's at 2a (0, 0, 0).", "r²SCAN": 5.66, "HSE06": 5.58, "PBEsol": 5.92}, {"member": "3C-SiC", "r²SCAN": 4.59, "HSE06": 4.52, "PBEsol": 4.79}], "agreement": {"all methods": {"on_each_member's_sign": {"agree": 2, "disagree": 0}, "on_each_pair's_order": {"agree": 1, "disagree": 0}}, "HSE06 against r²SCAN": {"on_each_member's_sign": {"agree": 2, "disagree": 0}, "on_each_pair's_order": {"agree": 1, "disagree": 0}, "mean_difference": -0.075, "mean_absolute_difference_as_percent_of_the_mean_size": 1.5, "mean_absolute_difference_in_changes_between_members_as_percent_of_their_mean_size": 0.9}, "PBEsol against r²SCAN": {"on_each_member's_sign": {"agree": 2, "disagree": 0}, "on_each_pair's_order": {"agree": 1, "disagree": 0}, "mean_difference": 0.23, "mean_absolute_difference_as_percent_of_the_mean_size": 4.5, "mean_absolute_difference_in_changes_between_members_as_percent_of_their_mean_size": 5.6}}}, {"quantity": "the fall in the conductivity, as a mean over directions, at 300 K with 1e20 defects per cm³, in per cent", "methods_and_checks": ["Each value is from VASP's force constants in that method, our T-matrix for one defect, and phono3py's Boltzmann equation, with our own sum over the three lowest branches. HSE06 and PBEsol take part of their force constants from r²SCAN, so the three aren't independent. Scattering by free carriers is left out, and for dopants that give them the measured added resistivity is typically four times r²SCAN's. For other impurities r²SCAN's is typically off by a factor of 1.6, either way. Both missed our pass mark of 1.5. Defects nearly always lower the conductivity, so the tally of signs says little here."], "members": [{"member": "4H-SiC", "note": "It's at 2a (0, 0, 0).", "r²SCAN": 70.0, "HSE06": 71.7, "PBEsol": 71.1}, {"member": "3C-SiC", "r²SCAN": 68.6, "HSE06": 70.1, "PBEsol": 68.9}], "agreement": {"margin": 1.0, "all methods": {"on_each_member's_sign": {"agree": 2, "disagree": 0}, "on_each_pair's_order": {"agree": 1, "disagree": 0}}, "HSE06 against r²SCAN": {"on_each_member's_sign": {"agree": 2, "disagree": 0}, "on_each_pair's_order": {"agree": 1, "disagree": 0}, "mean_difference": 1.6, "mean_absolute_difference_as_percent_of_the_mean_size": 2.3, "mean_absolute_difference_in_changes_between_members_as_percent_of_their_mean_size": 14.3}, "PBEsol against r²SCAN": {"on_each_member's_sign": {"agree": 2, "disagree": 0}, "on_each_pair's_order": {"agree": 1, "disagree": 0}, "mean_difference": 0.7, "mean_absolute_difference_as_percent_of_the_mean_size": 1.0, "mean_absolute_difference_in_changes_between_members_as_percent_of_their_mean_size": 57.1}}}, {"quantity": "the guest's mean stiffness against being moved alone, as a change in per cent from that of the atom that it replaces", "methods_and_checks": ["Each value is from VASP's force constants in that method, our T-matrix for one defect, and phono3py's Boltzmann equation, with our own sum over the three lowest branches. HSE06 and PBEsol take part of their force constants from r²SCAN, so the three aren't independent. Scattering by free carriers is left out, and for dopants that give them the measured added resistivity is typically four times r²SCAN's. For other impurities r²SCAN's is typically off by a factor of 1.6, either way. Both missed our pass mark of 1.5."], "members": [{"member": "4H-SiC", "note": "It's at 2a (0, 0, 0).", "r²SCAN": -14.0, "HSE06": -15.0, "PBEsol": -14.0}, {"member": "3C-SiC", "r²SCAN": -11.0, "HSE06": -13.0, "PBEsol": -11.0}], "agreement": {"margin": 2.0, "all methods": {"on_each_member's_sign": {"agree": 2, "disagree": 0}, "on_each_pair's_order": {"agree": 0, "disagree": 0, "too_close_to_tell": 1}}, "HSE06 against r²SCAN": {"on_each_member's_sign": {"agree": 2, "disagree": 0}, "on_each_pair's_order": {"agree": 0, "disagree": 0, "too_close_to_tell": 1}, "mean_difference": -1.5, "mean_absolute_difference_as_percent_of_the_mean_size": 12.0, "mean_absolute_difference_in_changes_between_members_as_percent_of_their_mean_size": 33.3}, "PBEsol against r²SCAN": {"on_each_member's_sign": {"agree": 2, "disagree": 0}, "on_each_pair's_order": {"agree": 1, "disagree": 0}, "mean_difference": 0.0, "mean_absolute_difference_as_percent_of_the_mean_size": 0.0, "mean_absolute_difference_in_changes_between_members_as_percent_of_their_mean_size": 0.0}}}]}